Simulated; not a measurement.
{"formula": "Bi2SiO5", "space_group": "Pnma", "property": "band gap under pressure", "method": {"name": "r²SCAN, from cells of slightly less and more volume with the shape and atoms relaxed, at 0 K", "program": "dft", "known_error": "In our tests of r²SCAN on nine mostly stiff crystals without moments, the gap's dE/d ln V was on average 1.0 eV from the measured one and its dE/dP 7 meV per GPa, though a soft crystal's error per GPa can be many times that."}, "notes": ["The slopes leave out spin–orbit coupling, which can change them.", "The remaining notes are on the crystal's structure and ground state.", "With spin–orbit coupling a gap in r²SCAN is usually too narrow, so it needn't be nearer the real one than the gap without."], "caution": "Some of these results are doubtful; see the notes after them.", "structure": {"cell": {"a": 10.914, "b": 3.851, "c": 10.953}, "sites": [["Bi", "4c", 0.0578, 0.25, 0.2118], ["Bi", "4c", 0.1482, 0.25, 0.5381], ["Si", "4c", 0.2168, 0.25, 0.8484], ["O", "4c", 0.0049, 0.25, 0.3971], ["O", "4c", 0.0757, 0.25, 0.8016], ["O", "4c", 0.2492, 0.25, -0.003], ["O", "4c", 0.2647, 0.25, 0.359], ["O", "4c", 0.3243, 0.25, 0.7414]], "relaxed_in": "r²SCAN", "starting_structure": "a calculated one from the Materials Project"}, "values": {"gap_slope_with_pressure_meV_per_GPa": -67.5, "gap_slope_with_log_volume_eV": 2.59, "least_direct_gap_slope_with_log_volume_eV": 4.61, "hydrostatic_bulk_modulus_GPa": 38.3}, "measured": ["Measured on Bi2SiO5 (monoclinic ferroelectric, Cc): bulk modulus 69 GPa (300 K, high-pressure synchrotron powder XRD)."], "ground_state": {"method": "r²SCAN", "program": "dft", "energy_above_hull_meV_per_atom": 115, "band_gap_eV": 2.97, "band_gap_with_spin_orbit_eV": 2.64, "magnetic_order": "none"}, "notes_on_the_results": {"notes": ["With 2% less and more volume (steps of 0.02 in ln V), and the shape and atoms relaxed, the pressure changes by +0.88 and −0.65 GPa, which is a bulk modulus of 38.3 GPa. Each 1% of volume changes a by 0.11%, b by 0.19% and c by 0.70%.", "The r²SCAN gap changes by −49 meV when squeezed and by +55 meV when stretched, so dE/d ln V is 2.59 eV and dE/dP is −67.5 meV per GPa.", "The least direct gap changes by −91 meV when squeezed and by +94 meV when stretched, so its dE/d ln V is 4.61 eV and its dE/dP is −120.5 meV per GPa.", "A small strain leads to a lower energy, so the structure may be unstable, and these results are for it with its symmetry kept.", "The remaining notes are on the crystal's structure and ground state.", "Another structure of this formula, one from the Materials Project in space group Cmc2_1, lies 104 meV per atom below the crystal.", "Without spin–orbit coupling, a wide gap in r²SCAN of an oxide of Bi is typically within about 10% of the measured edge of absorption."]}, "run_times": {"this_property": ["r²SCAN relaxation in a fixed cell, 6 runs (32 atoms, 90 k-points): from 9 s (1 step) to 1.8 min (7 steps) on 16 vCPUs, summing to 4.5 min.", "r²SCAN single point with band energies, 3 runs (32 atoms, bands at 25 k-points): from 7 s (24 k-points) to 24 s (20 k-points) on 16 vCPUs, summing to 50 s.", "Together these used 85 vCPU-minutes."]}}